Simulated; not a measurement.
{"formula": "Ba2SiTe2S2", "space_group": "P2_1/m", "property": "effective masses", "method": {"name": "r²SCAN+rVV10 without spin–orbit coupling or phonons, as the bare bands' conductivity masses, averaged over each edge's carriers at 300 K", "program": "The DFT code and BoltzTraP2 26.3.1", "known_error": "In our tests against HSE06 with spin–orbit coupling, r²SCAN's mean masses were 8% off for the electrons of 12 semiconductors and 13% off for the holes of nine, which were mostly too light."}, "notes": ["A carrier's mass is the harmonic mean over directions.", "The distance to the next band is the least at one k-point, among the states within 0.1 eV of the edge.", "Spin–orbit coupling on its heavy atoms can change the masses markedly.", "Coordinates of k are in the reciprocal axes of the conventional cell.", "The remaining notes are on the crystal's structure and ground state.", "The gap in r²SCAN+rVV10 is typically 20 to 30% too narrow, by our tests.", "With spin–orbit coupling a gap in r²SCAN+rVV10 is usually too narrow, so it needn't be nearer the real one than the gap without."], "values": {"electron_mass_mₑ": 0.58, "electron_masses_by_direction_mₑ": {"at 6° from c": 0.28, "at 6° from the normal to the bc plane": 0.95, "along b": 1.9}, "electron_density_of_states_mass_mₑ": 0.77, "effective_density_of_conduction_states_at_300_K_per_cm3": 1.7e+19, "conduction_bottom_at": "zone-boundary point k = (0.5, 0, 0)", "distance_to_the_next_conduction_band_eV": 0.33, "hole_mass_mₑ": 0.71, "hole_masses_by_direction_mₑ": {"along b": 0.34, "at 5° from c": 1.2, "at 5° from the normal to the bc plane": 2.1}, "hole_density_of_states_mass_mₑ": 0.87, "effective_density_of_valence_states_at_300_K_per_cm3": 2e+19, "valence_top_at": "Γ", "distance_to_the_next_valence_band_eV": 0.39}, "structure": {"cell": {"a": 7.223, "b": 6.99, "c": 9.173, "beta": 108.55}, "sites": [["Ba", "2e", 0.2069, 0.25, 0.0474], ["Ba", "2e", 0.2251, 0.25, 0.5578], ["Si", "2e", 0.7971, 0.25, 0.2035], ["Te", "2e", 0.6079, 0.25, 0.3906], ["Te", "2e", 0.6268, 0.25, 0.9188], ["S", "4f", 0.0148, 0.5082, 0.7459]], "relaxed_in": "r²SCAN+rVV10", "starting_structure": "a calculated one from the Open Quantum Materials Database"}, "ground_state": {"method": "r²SCAN+rVV10", "program": "dft", "energy_above_hull_meV_per_atom": 0, "magnetic_order": "none"}, "run_times": {"this_property": ["r²SCAN+rVV10 single point with band energies, 6 runs (14 atoms, 24 k-points): from 10 s (bands at 39 k-points) to 31 s (bands at 320 k-points) on 16 vCPUs (AMD EPYC), summing to 2.4 min.", "BoltzTraP2, band interpolation and Boltzmann transport (14 atoms, 4 bands, 735 irreducible k-points): 25 s on 4 vCPUs (AMD EPYC).", "Together these used 40 vCPU-minutes."]}}